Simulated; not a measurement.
{"formula": "Rb2HgSnTe4", "space_group": "I-42m", "property": "surface energy and band edges", "of": {"face": "(1 0 0)", "termination": "2 Te, with Rb2HgSn at 1.52 Å beneath it as cut"}, "method": {"name": "r²SCAN+rVV10 on a slab, with HSE06 for the band edges that are marked so", "program": "dft", "known_error": "In our tests on ten faces, ionisation energies were on average 0.4 eV off in HSE06 and 0.8 in r²SCAN, and up to 1.1 and 1.7 too low (MgO), and seven faces' affinities 0.3 and 0.4 eV off on average, and up to 0.9 and 1.2; the surface energy is untested."}, "notes": ["The cut breaks 12.3 Rb–Te (3.70 to 3.79 Å) bonds per nm², for the two new faces together.", "The slab is bare and stoichiometric. A learned potential (PET-OMat) chose its cut and starting positions, from which r²SCAN+rVV10 relaxed it, with its middle held. A reconstruction may have been missed.", "The remaining notes are on the crystal's structure and ground state.", "Without spin–orbit coupling, a narrow gap in r²SCAN+rVV10 of a compound of Sb, Te, Hg or Tl can be too wide as well as too narrow.", "With spin–orbit coupling a gap in r²SCAN+rVV10 is usually too narrow, so it needn't be nearer the real one than the gap without."], "values": {"surface_energy_J_per_m2": 0.31, "ionisation_energy_eV": 5.4, "electron_affinity_eV": 4.6, "ionisation_energy_hse06_eV": 5.65, "electron_affinity_hse06_eV": 4.41, "gap_at_face_eV": 0.8, "tensile_surface_stress_averaged_over_directions_N_per_m": 0.1, "outer_atoms_move_out_from_slab_middle_A": {"Te": 0.04}}, "structure": {"cell": {"a": 8.789, "c": 7.418}, "sites": [["Rb", "4c", 0, 0.5, 0], ["Hg", "2a", 0, 0, 0], ["Sn", "2b", 0, 0, 0.5], ["Te", "8i", 0.1726, 0.1726, 0.2615]], "relaxed_in": "r²SCAN+rVV10", "starting_structure": "a measured one from the Crystallography Open Database", "slab": {"atoms": 40, "thickness_A": 22.0, "surface_cell": {"a": 7.42, "b": 8.79, "gamma": 90.0}}}, "ground_state": {"method": "r²SCAN+rVV10", "program": "dft", "energy_above_hull_meV_per_atom": 0, "magnetic_order": "none"}, "notes_on_the_results": {"notes": ["The values leave out spin–orbit coupling, which takes the crystal's gap from 0.80 to 0.59 eV, and can move both band edges."]}, "run_times": {"this_property": ["The learned potential PET-OMat, first guess at the structure, which DFT may not use (8 atoms): 8 s on 4 vCPUs (Intel Xeon).", "The learned potential PET-OMat, screening and relaxations of candidate slabs, 3 runs (at most 128 atoms): from 41 s (1 face) to 4.8 min (12 faces) on 16 vCPUs, summing to 7.3 min.", "r²SCAN+rVV10 relaxation in a fixed cell, 5 runs (cell with vacuum): from 28 s (40 atoms, 6 k-points, 4 steps) to 3.0 min (64 atoms, 6 k-points, 14 steps) on 16 vCPUs (AMD EPYC), summing to 5.7 min.", "r²SCAN+rVV10 relaxation in a fixed cell (24 atoms, 9 k-points, cell with vacuum, 5 steps): 82 s on 4 vCPUs (AMD EPYC).", "r²SCAN+rVV10 single point, 8 runs: from 6 s (8 atoms, 54 k-points) to 51 s (16 atoms, 72 k-points) on 4 vCPUs, summing to 3.7 min.", "r²SCAN+rVV10 single point, 8 runs: from 23 s (32 atoms, 9 k-points, cell with vacuum) to 2.4 min (32 atoms, 64 k-points, cell with vacuum) on 16 vCPUs (AMD EPYC), summing to 7.6 min.", "r²SCAN+rVV10 single point with band energies, 3 runs (cell with vacuum): from 47 s (40 atoms, 9 k-points, bands at 16 k-points) to 3.2 min (64 atoms, 12 k-points, bands at 14 k-points) on 16 vCPUs (AMD EPYC), summing to 4.8 min.", "r²SCAN+rVV10 single point with band energies, 2 runs (8 atoms, bands at 1 k-point): 8 s (3×3×3 k-mesh) and 11 s (45 k-points) on 4 vCPUs (AMD EPYC).", "HSE06 single point with band energies (8 atoms, 45 k-points, bands at 5 k-points): 24 s on 16 vCPUs (AMD EPYC).", "HSE06 single point, 3 runs (4 k-points, cell with vacuum): from 42 s (24 atoms) to 3.3 min (48 atoms) on 16 vCPUs (AMD EPYC), summing to 5.0 min.", "Together these used 8.6 vCPU-hours.", "These runs were for 4 cuts of its faces together."]}}